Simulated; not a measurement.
{"formula": "ScZrTi2P2", "space_group": "I4mm", "property": "magnetic ground state among collinear orders", "method": {"name": "r²SCAN", "program": "dft", "known_error": "On metals with no moment on V to Ni or in an f shell in our tests, it told rightly whether a magnet has a net moment or is an antiferromagnet in 4 of 7, gave moments to 7 of 18 that have no magnetic order, and made weak magnets' moments several times too large. Its competing phases and elements may have used any of our builds. Put on one zero, their energies agreed within 0.13 meV per atom in nine of ten, but about one magnetic run in fifty ended in another state."}, "notes": ["The moments are spins alone, and a site's is that within a sphere whose radius is about 0.4 of its atom's shortest bond."], "caution": "Some of these results are doubtful; see the notes after them.", "values": {"magnetic_order": "antiferromagnetic", "kind_of_order_is_decided_in_this_method": false, "net_moment_μB_per_formula_unit": 0.0, "site_moments_μB": {"Ti": [0.39, -0.39]}, "list_of_orders": [{"order": "the ground state's order (spins opposed in half of the Ti–Ti pairs at 2.62 Å)", "energy_meV_per_magnetic_atom": -6.5}, {"order": "parallel spins (0.2 μB on Ti)", "energy_meV_per_magnetic_atom": -2.7}, {"order": "spins opposed in 3/4 of the Ti–Ti pairs at 2.62 Å (0.3 μB on Ti)", "energy_meV_per_magnetic_atom": -2.3}, {"order": "no moments", "energy_meV_per_magnetic_atom": 0}]}, "structure": {"cell": {"a": 3.711, "c": 14.422}, "sites": [["Sc", "2a", 0, 0, 0], ["Zr", "2a", 0, 0, 0.3577], ["Ti", "4b", 0, 0.5, 0.1794], ["P", "2a", 0, 0, 0.5496], ["P", "2a", 0, 0, 0.8089]], "relaxed_in": "r²SCAN", "starting_structure": "a calculated one from the Open Quantum Materials Database"}, "ground_state": {"method": "r²SCAN", "program": "dft", "energy_above_hull_meV_per_atom": 8}, "notes_on_the_results": {"notes": ["By their coarse meshes of k-points, the list's energies can be several meV off.", "The magnetic order is undecided, since the lowest states are too close to rank with confidence. One of them has a net moment of 0.5 μB per formula unit, and the values are for another. Spins are opposed in half of the Ti–Ti pairs at 2.62 Å and in half at 3.71 Å. The spins form (101) layers 1.8 Å apart, two up and two down. Only some starts reach its moments, and DFT often gives such a metal moments that the real one lacks, so this one's may not be real.", "This is the lowest state found from 11 collinear starts. The list's distances and energies, per Ti, are from rougher runs with fewer k-points, on the structure relaxed from parallel spins. With the two compared states relaxed and with the full k-points, this state lies 7.3 meV per Ti below the state without moments.", "In its magnetic order, a distortion shifts atoms by up to 0.01 Å, which is averaged out in the structure that is given."]}}